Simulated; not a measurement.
{"formula": "Na2TlSb", "space_group": "Fm-3m", "property": "effective masses", "method": {"name": "r²SCAN+rVV10 without spin–orbit coupling or phonons, as the bare bands' conductivity masses, averaged over each edge's carriers at 300 K", "program": "The DFT code and BoltzTraP2 26.3.1", "known_error": "In our tests on two lead chalcogenides, of whose gaps spin–orbit coupling takes much, masses without it were about four times the measured ones or more."}, "notes": ["The distance to the next band is the least at one k-point, among the states within 0.1 eV of the edge.", "Coordinates of k are in the reciprocal axes of the conventional cell.", "The remaining notes are on the crystal's structure and ground state.", "The ground state's two gaps alone don't show whether spin–orbit coupling has inverted the bands.", "Without spin–orbit coupling, a narrow gap in r²SCAN+rVV10 of a compound of Sb, Te, Hg or Tl can be too wide as well as too narrow.", "With spin–orbit coupling a gap in r²SCAN+rVV10 is usually too narrow, unless the bands are inverted, so it needn't be nearer the real one than the gap without."], "caution": "Some of these results are doubtful; see the notes after them.", "structure": {"cell": {"a": 7.487}, "sites": [["Na", "8c", 0.25, 0.25, 0.25], ["Tl", "4a", 0, 0, 0], ["Sb", "4b", 0.5, 0.5, 0.5]], "relaxed_in": "r²SCAN+rVV10", "starting_structure": "a calculated one from the Materials Project"}, "values": {"electron_mass_mₑ": 0.15, "electron_density_of_states_mass_mₑ": 0.4, "effective_density_of_conduction_states_at_300_K_per_cm3": 6.4e+18, "conduction_bottom_at": "L", "distance_to_the_next_conduction_band_eV": 0.51, "hole_mass_mₑ": 0.28, "hole_density_of_states_mass_mₑ": 3.4, "effective_density_of_valence_states_at_300_K_per_cm3": 1.6e+20, "valence_top_at": "near k = (0.37, 0.37, 0.01)", "distance_to_the_next_valence_band_eV": 0.21}, "ground_state": {"method": "r²SCAN+rVV10", "program": "dft", "energy_above_hull_meV_per_atom": 10, "magnetic_order": "none"}, "notes_on_the_results": {"notes": ["Spin–orbit coupling, which is left out, takes much of HSE06's gap, so the real masses may be far from these, and even several times lighter.", "Spin–orbit coupling may invert these bands, which would make these masses false.", "The remaining notes are on the crystal's structure and ground state.", "The crystal lies 10 meV per atom above another structure of this formula, one from OQMD in space group Pmmn."]}, "run_times": {"this_property": ["r²SCAN+rVV10 single point with band energies, 7 runs (4 atoms, 6×6×6 k-mesh): from 4 s (bands at 1 k-point) to 9 s (bands at 320 k-points) on 4 vCPUs (AMD EPYC), summing to 47 s.", "BoltzTraP2, band interpolation and Boltzmann transport (4 atoms, 4 bands, 653 irreducible k-points): 26 s on 4 vCPUs (AMD EPYC).", "Together these used 4.9 vCPU-minutes."]}}